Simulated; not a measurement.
{"formula": "C24H10F10Hg", "space_group": "P-1", "property": "refractive index and optical absorption", "method": {"name": "r²SCAN+rVV10 by independent particles, moved to HSE06's gap, without excitons, local fields, phonons or spin–orbit coupling", "program": "dft", "known_error": "In our tests on three crystals of molecules or rare-gas atoms the refractive index was 6 to 9% too high, partly because their relaxed cells are denser than the measured ones."}, "notes": ["Local fields, which are strong in a molecule or a molecular ion, would lower the index most along its bonds, and can halve the birefringence. If p, d or f levels of Hg form a band edge, spin–orbit coupling mixes them, which can shrink the spread between polarisations.", "The onsets rest on HSE06's gap, which is too narrow in such crystals, and leave out excitons, which lower a real edge and so take back much of that error, or reverse it. In our two tests, that gap lay 0.3 and 0.4 eV above the measured edge of absorption.", "Coordinates of k are in the reciprocal axes of the conventional cell.", "The remaining notes are on the crystal's structure and ground state.", "In a crystal of molecules, the gap in r²SCAN+rVV10 was typically 35 to 45% narrower than by G₀W₀ in our tests."], "values": {"refractive_index_at_long_wavelengths": 1.8, "electronic_permittivity": 3.25, "refractive_index_at_589_nm": 1.86, "refractive_index_at_589_nm_by_polarisation": {"at 33° from b": 1.52, "at 28° from a": 1.92, "at 32° from c": 2.09}, "birefringence_at_long_wavelengths": 0.498, "birefringence_at_589_nm": 0.574, "abbe_number": 18, "onset_of_direct_absorption_at_1_per_μm_eV": 4.22, "onset_above_band_gap_eV": 0.04, "onset_of_direct_absorption_at_10_per_μm_eV": 4.22, "direct_absorption_at_589_nm_per_μm": 0, "efficiency_of_an_ideal_solar_cell_0.5_μm_thick_by_direct_absorption_percent": 0.0}, "structure": {"cell": {"a": 6.04, "b": 7.669, "c": 10.748, "alpha": 90.86, "beta": 99.52, "gamma": 99.73}, "sites": [["Hg", "1a", 0, 0, 0], ["C", "2i", 0.0252, 0.2062, 0.7644], ["C", "2i", 0.042, 0.7023, 0.7548], ["C", "2i", 0.0393, 0.4622, 0.0611], ["C", "2i", 0.0476, 0.7302, 0.3525], ["C", "2i", 0.1152, 0.6368, 0.8714], ["C", "2i", 0.1202, 0.9001, 0.1704], ["C", "2i", 0.188, 0.3271, 0.2979], ["C", "2i", 0.2709, 0.4884, 0.1153], ["C", "2i", 0.2762, 0.774, 0.4059], ["C", "2i", 0.3442, 0.4222, 0.2318], ["C", "2i", 0.3467, 0.9406, 0.2261], ["C", "2i", 0.4272, 0.8805, 0.343], ["H", "2i", 0.1659, 0.7769, 0.7049], ["H", "2i", 0.2443, 0.2766, 0.389], ["H", "2i", 0.296, 0.6623, 0.9086], ["H", "2i", 0.3976, 0.5647, 0.0682], ["H", "2i", 0.5244, 0.4473, 0.2714], ["F", "2i", 0.0967, 0.3725, 0.5869], ["F", "2i", 0.2472, 0.2529, 0.8152], ["F", "2i", 0.3518, 0.7123, 0.5172], ["F", "2i", 0.353, 0.0774, 0.6037], ["F", "2i", 0.4971, 0.042, 0.1663]], "relaxed_in": "r²SCAN+rVV10", "starting_structure": "a measured one from the Crystallography Open Database"}, "ground_state": {"method": "r²SCAN+rVV10", "program": "dft", "energy_above_hull_meV_per_atom": 359, "magnetic_order": "none"}, "notes_on_the_results": {"notes": ["Every transition is moved up by 0.67 eV, which makes the least direct gap 4.22 eV, as in HSE06. The band gap in HSE06 is 4.18 eV, and without phonons nothing is absorbed between the two.", "The transition across r²SCAN+rVV10's least direct gap, at the zone-boundary point k = (0.5, 0, −0.5), is allowed: its Kane energy 2|p|²/m is 1.76 eV, as a mean over polarisations.", "Some polarisation reaches 1 per μm at 4.22 eV, and at 5.07 eV all of them do, a spread of 0.85 eV. The first polarisation lies at 37° from c and the last at 22° from b, 68° apart. In between, the strongest absorption falls back to 0.00 per μm, at 4.54 eV.", "Up to 11 eV, the mean ε₂, smoothed by 0.1 eV, has 7 peaks, of which the lowest in energy and the most prominent are 4.0 at 4.3 eV, 4.9 at 5.3 eV, 5.4 at 6.0 eV and 3.0 at 6.6 eV.", "The remaining notes are on the crystal's structure and ground state.", "Its volume ends 9% smaller than in the measured structure from which it began. The calculation leaves out thermal and zero-point expansion."]}, "run_times": {"this_property": ["HSE06 single point with band energies (45 atoms, 12 k-points, bands at 7 k-points): 52 s on 16 vCPUs (Intel Xeon).", "r²SCAN+rVV10 single point with independent-particle optics (45 atoms, 40 k-points, 212 bands, k·p interpolation between the k-points): 56 s on 16 vCPUs (Intel Xeon).", "r²SCAN+rVV10 single point with independent-particle optics (45 atoms, 40 k-points, 1 k-point for the optics, 70 empty bands): 25 s on 16 vCPUs (Intel Xeon).", "Together these used 35 vCPU-minutes."]}}